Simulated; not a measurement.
{"material": "I4/mmm Y₂BiO₂(101) on Pnma Ni₂Si(100)", "family": "joints between two conductors", "design": {"substrate": "Ni2Si", "film": "Y2BiO2", "fit": 1}, "method": "One abrupt interface between two stoichiometric slabs in vacuum, at 0 K, with the film strained to the substrate. Each crystal was relaxed beforehand in r²SCAN+rVV10 in VASP. The learned potential PET-MAD ranked its faces and endings, and with D3 chose the arrangement, and but for a ferromagnet set the film's thinning and inner displacements and each slab's far face, which DFT holds as they are. r²SCAN+rVV10 in our DFT code (PAW, 480 eV, dipole correction) relaxed up to 6 Å on each side of the interface, and the same atoms of each slab alone, for up to three pairs of endings. The values are those of the pair with the highest work of separation less what its two cuts cost in the potential.", "check_against_measurements": {"summary": "The works were compared with published values for 30 pairs. The 6 pairs of solid elements, whose values rest on estimated surface energies, were 0.27 J/m² off (root mean square), but the 24 of a metal on a carbide, nitride or boride, mostly measured as liquid drops and then raised by 28% (the median by which the solid metals' calculated surface energies exceed their liquids' measured surface tensions), were 1.3 J/m² too high on average, and their differences hardly beat predicting none (1.15 against 1.26 J/m²). The work functions of 41 faces, nearly all of elements, were 0.31 eV off, and 0.11 eV too low on average. Works between other compounds, and the distance, are unchecked. About a fifth of the library was added after this comparison: most of its magnets, ordered alloys and semimetals, every crystal of over 24 atoms, and those with Pr, Nd or a noble gas.", "properties": {"work of separation": {"bar": "missed, with an error in a change of 1.18 J/m², against a bar of 0.45 and 1.44 for predicting no change", "least_change_taken_as_resolved": "1.45 J/m²"}, "contact potential": {"bar": "missed, with an error in a change of 0.41 eV, against a bar of 0.30 and 0.82 for predicting no change", "least_change_taken_as_resolved": "0.45 eV"}}}, "known_limit": "Where a line on other endings gives only their values, their warnings weren't printed. Such an ending may have a field, charge in its bands, next to no gap or rearranged atoms, as about half of those in a test of junctions did.", "warnings": ["Nothing tests whether the two crystals would react, or whether this interface could be grown. Other faces, endings or oxygen contents can give very different values."], "substrate": {"formula": "Ni2Si", "space_group": "Pnma", "lattice_lengths_A": [4.913, 3.698, 6.996], "face": "(100)", "cells_in_the_ending": 1, "outer_planes_before_relaxing": "Ni, Ni at 0.4 Å, NiSi at 1.1 Å, NiSi at 1.7 Å", "bare_work_function_eV": 4.57}, "film": {"formula": "Y2BiO2", "space_group": "I4/mmm", "lattice_lengths_A": [3.855, 3.855, 13.401], "face": "(101)", "cells_in_the_ending": 1, "outer_planes_before_relaxing": "Bi, O at 0.9 Å, Y at 1.2 Å, Y at 2.5 Å", "bare_work_function_eV": 3.43}, "fit": "2 cells of Y₂BiO₂(101) on 2 of Ni₂Si(100), with [010] along [010], in 51.7 Å² and 100 atoms; the film is strained by +0.3% and −4.1% in the plane and +2.3% along its normal", "values": {"work_of_separation_J_per_m2": 1.86, "shortest_distance_across_A": 1.98, "contact_potential_eV": -1.14}, "standard_errors": {"work_of_separation_J_per_m2": 0.03, "contact_potential_eV": 0.24, "shortest_distance_across_A": 0.01}, "definitions": {"work_of_separation_J_per_m2": "The energy to part the interface into two relaxed slabs, with the film still strained.", "shortest_distance_across_A": "The shortest distance between an atom of the substrate and one of the film.", "contact_potential_eV": "The film's work function less the substrate's, on the bare faces that join.", "standard_errors": "Rough allowances for tied endings, a field in a slab or charge in r²SCAN's bands. They aren't statistical, and leave out the method's own error."}, "search": ["the learned potential PET-MAD, with D3's dispersion, relaxed 126 placings of 9 pairs of endings, and has a work of separation of 2.17 J/m² for this one", "Ni₂Si ends, before relaxing and in one cell of its face, in Ni, Ni at 0.4 Å, NiSi at 1.1 Å, NiSi at 1.7 Å", "Y₂BiO₂ ends, before relaxing and in one cell of its face, in Bi, O at 0.9 Å, Y at 1.2 Å, Y at 2.5 Å"], "other_endings": ["in the same DFT with Y₂BiO₂ ending in Y, O at 0.3 Å, Bi at 1.2 Å, O at 2.2 Å, which ranks 0.05 J/m² behind: contact potential −1.63 eV and work of separation 1.93 J/m²", "in the same DFT with Y₂BiO₂ ending in O, Y at 0.3 Å, Y at 1.5 Å, O at 1.9 Å, which ranks 0.15 J/m² behind: contact potential −2.50 eV and work of separation 1.70 J/m²", "another pair of endings ties with the first, in this ranking or in the potential's alone, so its values could have come first"], "bonding": "shortest distance across 1.98 Å (O–Ni, the film's atom first); contacts within 1.17 times their covalent radii and 0.7 Å of both atoms' shortest: O–Ni 3.9 per nm² at 1.98 Å, Bi–Ni 11.6 per nm² at 2.57–2.83 Å, Bi–Si 3.9 per nm² at 2.85 Å, Y–Ni 3.9 per nm² at 3.01 Å, Y–Si 3.9 per nm² at 3.29 Å", "structure": {"cell_A": [[3.698, 0.0, 0.0], [0.0, 13.992, 0.0], [0.0, 0.0, 40.32]], "symbols": "Ni Si Si Ni Ni Ni Ni Si Si Ni Ni Ni Ni Si Si Ni Ni Ni Ni Si Si Ni Ni Ni Ni Si Si Ni Ni Ni Ni Si Si Ni Ni Ni Ni Si Si Ni Ni Ni Ni Si Si Ni Ni Ni Ni Si Si Ni Ni Ni Ni Si Si Ni Ni Ni O Y Y O Bi O Y Y O Bi O Y Y O Bi O Y Y O Bi O Y Y O Bi O Y Y O Bi O Y Y O Bi O Y Y O Bi", "substrate_atoms": 60, "positions_from_the_learned_potential_A": [[0.92, 0.46, 6.9], [0.92, 2.73, 6.98], [2.77, 6.28, 7.36], [2.77, 3.98, 7.49], [2.77, 1.61, 8.06], [0.93, 5.44, 8.46], [0.92, 3.05, 9.26], [0.93, 0.75, 9.22], [2.77, 4.26, 9.76], [2.77, 6.56, 9.84], [2.77, 1.97, 10.55], [0.92, 4.97, 10.95], [0.92, 0.42, 11.53], [0.92, 2.7, 11.73], [2.77, 6.2, 12.14], [2.77, 3.92, 12.32], [2.79, 1.45, 12.94], [0.91, 5.54, 13.37], [0.9, 3.1, 13.98], [0.96, 0.78, 14.17], [2.73, 4.31, 14.62], [2.72, 6.58, 14.8], [2.76, 2.04, 15.33], [0.85, 5.09, 15.8], [1.11, 0.49, 16.46], [0.88, 2.8, 16.45], [2.58, 6.31, 17.16], [2.68, 3.98, 17.06], [3.08, 1.57, 17.8], [0.72, 5.42, 18.22], [0.92, 7.45, 6.9], [0.92, 9.73, 6.98], [2.77, 13.28, 7.36], [2.77, 10.98, 7.49], [2.77, 8.61, 8.06], [0.93, 12.43, 8.46], [0.92, 10.05, 9.26], [0.93, 7.74, 9.22], [2.77, 11.26, 9.76], [2.77, 13.55, 9.84], [2.77, 8.96, 10.55], [0.92, 11.97, 10.95], [0.92, 7.41, 11.53], [0.92, 9.7, 11.73], [2.77, 13.19, 12.14], [2.77, 10.91, 12.32], [2.76, 8.44, 12.94], [0.93, 12.54, 13.37], [0.95, 10.1, 13.98], [0.89, 7.78, 14.16], [2.82, 11.31, 14.61], [2.83, 13.58, 14.81], [2.79, 9.04, 15.32], [1.0, 12.08, 15.8], [0.74, 7.49, 16.45], [0.97, 9.8, 16.45], [2.97, 13.3, 17.16], [2.87, 10.98, 17.06], [2.48, 8.56, 17.79], [1.12, 12.41, 18.22], [1.85, 2.17, 33.42], [3.69, 1.16, 32.94], [3.69, 10.73, 31.72], [1.84, 9.62, 31.43], [1.85, 13.37, 30.83], [3.7, 10.27, 29.58], [3.69, 2.15, 29.16], [3.69, 11.93, 28.0], [1.85, 10.78, 27.68], [1.85, 0.61, 26.75], [3.7, 11.42, 25.81], [1.85, 10.28, 25.5], [3.64, 13.04, 24.24], [1.8, 11.9, 23.92], [1.86, 1.73, 22.81], [3.59, 12.54, 22.04], [1.75, 11.42, 21.77], [3.5, 0.02, 20.36], [1.65, 12.91, 20.05], [1.39, 2.81, 19.28], [3.69, 9.16, 33.42], [1.85, 8.16, 32.94], [1.84, 3.73, 31.72], [3.69, 2.62, 31.43], [3.7, 6.38, 30.83], [1.85, 3.28, 29.58], [1.85, 9.15, 29.16], [1.85, 4.93, 28.0], [3.7, 3.79, 27.68], [3.69, 7.6, 26.75], [1.85, 4.43, 25.81], [3.7, 3.29, 25.5], [1.9, 6.05, 24.24], [0.05, 4.91, 23.92], [3.67, 8.72, 22.81], [1.95, 5.54, 22.04], [0.1, 4.42, 21.77], [2.05, 7.02, 20.36], [0.19, 5.92, 20.05], [0.47, 9.81, 19.27]], "relaxed_positions_A": [[0.92, 0.46, 6.9], [0.92, 2.73, 6.98], [2.77, 6.28, 7.36], [2.77, 3.98, 7.49], [2.77, 1.61, 8.06], [0.93, 5.44, 8.46], [0.92, 3.05, 9.26], [0.93, 0.75, 9.22], [2.77, 4.26, 9.76], [2.77, 6.56, 9.84], [2.77, 1.97, 10.55], [0.92, 4.97, 10.95], [0.92, 0.42, 11.53], [0.92, 2.7, 11.73], [2.77, 6.2, 12.14], [2.77, 3.92, 12.32], [2.79, 1.41, 12.98], [0.91, 5.6, 13.41], [0.9, 3.11, 13.99], [0.96, 0.81, 14.25], [2.73, 4.32, 14.61], [2.72, 6.58, 14.88], [2.76, 2.07, 15.37], [0.86, 5.05, 15.84], [1.09, 0.48, 16.52], [0.89, 2.78, 16.52], [2.59, 6.28, 17.23], [2.7, 3.97, 17.1], [3.04, 1.56, 17.83], [0.74, 5.38, 18.28], [0.92, 7.45, 6.9], [0.92, 9.73, 6.98], [2.77, 13.28, 7.36], [2.77, 10.98, 7.49], [2.77, 8.61, 8.06], [0.93, 12.43, 8.46], [0.92, 10.05, 9.26], [0.93, 7.74, 9.22], [2.77, 11.26, 9.76], [2.77, 13.55, 9.84], [2.77, 8.96, 10.55], [0.92, 11.97, 10.95], [0.92, 7.41, 11.53], [0.92, 9.7, 11.73], [2.77, 13.19, 12.14], [2.77, 10.91, 12.32], [2.76, 8.41, 12.98], [0.93, 12.59, 13.41], [0.95, 10.1, 13.99], [0.89, 7.8, 14.25], [2.82, 11.32, 14.61], [2.83, 13.58, 14.88], [2.79, 9.06, 15.37], [0.99, 12.05, 15.84], [0.76, 7.47, 16.52], [0.96, 9.78, 16.52], [2.96, 13.28, 17.23], [2.85, 10.97, 17.1], [2.5, 8.55, 17.83], [1.11, 12.38, 18.28], [1.85, 2.18, 33.49], [3.69, 1.17, 33.01], [3.69, 10.74, 31.79], [1.84, 9.63, 31.5], [1.85, 13.38, 30.9], [3.69, 10.28, 29.65], [3.69, 2.16, 29.23], [3.69, 11.94, 28.07], [1.85, 10.79, 27.75], [1.84, 0.62, 26.82], [3.7, 11.43, 25.88], [1.85, 10.29, 25.57], [3.64, 13.04, 24.31], [1.8, 11.9, 23.98], [1.86, 1.73, 22.89], [3.59, 12.57, 22.1], [1.75, 11.45, 21.82], [3.5, 0.03, 20.39], [1.65, 12.93, 20.1], [1.39, 2.82, 19.33], [3.69, 9.17, 33.49], [1.85, 8.17, 33.01], [1.84, 3.74, 31.79], [3.69, 2.63, 31.5], [3.7, 6.39, 30.9], [1.85, 3.29, 29.65], [1.85, 9.16, 29.23], [1.85, 4.94, 28.07], [3.7, 3.8, 27.75], [3.69, 7.61, 26.82], [1.85, 4.44, 25.88], [3.7, 3.3, 25.57], [1.9, 6.04, 24.31], [0.05, 4.91, 23.98], [3.68, 8.73, 22.89], [1.95, 5.57, 22.1], [0.1, 4.45, 21.82], [2.05, 7.03, 20.39], [0.2, 5.94, 20.1], [0.46, 9.82, 19.33]], "largest_force_eV_per_A": 0.045}, "run_times": ["structure search with the learned potential PET-MAD and D3 (100 atoms): 276 s on 16 vCPUs (AMD EPYC).", "r²SCAN+rVV10 relaxation of a slab in our DFT code, 7 runs (40 to 100 atoms): 49 to 197 s each on 16 vCPUs (AMD EPYC, Intel Xeon).", "r²SCAN+rVV10 single point of a slab in our DFT code, 7 runs (40 to 100 atoms): 22 to 371 s each on 16 vCPUs (AMD EPYC)."]}